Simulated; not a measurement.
{"formula": "NbOF3", "space_group": "P2_12_12_1", "property": "orbital make-up of the electronic states", "method": {"name": "r²SCAN, with Löwdin's projections of the states", "program": "our DFT code", "known_error": "In our tests on 61 crystals, our DFT code and VASP agreed within 0.05 eV on a centre and 1 point on a share nine times in ten, but another choice of orbitals often changes a share by 10 to 60% of itself, and typically moves a centre by 0.1 eV, or by 0.3 for an early metal's d and 0.7 for a metal's p."}, "notes": ["Our DFT code projects the states on free atoms' orbitals, made orthogonal by Löwdin's method, and our own script averages over energy, so counts and shares are approximate.", "A shell's centre is the mean energy of the middle 80% of its filled states, over all its element's atoms, and its marks are the means around their 10% and 90% points. Its count includes its share of the bonds, so a formally empty shell has one too.", "What a shell has below the lowest energy that is counted, as in the 2s bands of N, O and F, is left out, so its count can be short.", "Energies are from the valence-band top, and states are counted down to −12 eV. A shell may have gaps between its marks, so its centre is a mean and needn't be a level. Weight in a distant band can pull a mark far out, and the centre too.", "The shares of the highest filled and the lowest empty state are means over any states that are degenerate with them. Those within 0.3 eV can differ, since a flatter band nearby can outweigh that state.", "The rest of the states lies in shells that aren't named, such as most elements' outer s, or in no orbital, as between the atoms. Most metals' empty p shells aren't projected on, so their neighbours' counts and shares take in part of that weight.", "The remaining notes are on the crystal's structure and ground state.", "In a wide-gap oxide of Ti, V, Nb, Ta, Mo or W, the gap in r²SCAN is typically 0 to 15% below the measured edge of absorption, by our tests."], "values": {"filled_shells": {"Nb 4d": {"electrons_per_atom": 2.3, "centre_eV": -3.44, "lower_mark_eV": -4.9, "upper_mark_eV": -1.5}, "O 2p": {"electrons_per_atom": 4.7, "centre_eV": -1.58, "lower_mark_eV": -4.0, "upper_mark_eV": -0.4}, "F 2p": {"electrons_per_atom": 5.5, "centre_eV": -2.45, "lower_mark_eV": -4.3, "upper_mark_eV": -1.2}}, "shares_within_0.3_eV_of_the_valence_band_top_percent": {"O 2p": 83, "F 2p": 13, "Nb 4d": 3, "the rest": 1}, "shares_within_0.3_eV_of_the_conduction_band_bottom_percent": {"Nb 4d": 80, "F 2p": 12, "O 2p": 5, "the rest": 4}, "shares_of_the_highest_filled_state_percent": {"O 2p": 87, "F 2p": 11, "Nb 4d": 1, "the rest": 1}, "shares_of_the_lowest_empty_state_percent": {"Nb 4d": 81, "F 2p": 11, "O 2p": 3, "the rest": 4}}, "structure": {"cell": {"a": 4.983, "b": 5.74, "c": 9.299}, "sites": [["Nb", "4a", 0.1484, 0.0887, 0.1433], ["O", "4a", 0.0149, 0.38, 0.2425], ["F", "4a", 0.027, 0.8749, 0.7385], ["F", "4a", 0.1473, 0.6592, 0.4954], ["F", "4a", 0.2119, 0.1161, 0.5071]], "relaxed_in": "r²SCAN", "starting_structure": "a calculated one from the Materials Project"}, "ground_state": {"method": "r²SCAN", "program": "our DFT code", "energy_above_hull_meV_per_atom": 0, "magnetic_order": "none"}, "run_times": {"this_property": ["Our DFT code, r²SCAN single point with density of states (20 atoms, 75 k-points, 660-point k-mesh for the density of states): 52 s on 16 vCPUs (AMD EPYC)."]}}